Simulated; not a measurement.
{"formula": "Ra2YbMoO6", "space_group": "R-3m", "property": "band gap", "method": {"name": "HSE06, without phonons or spin–orbit coupling", "program": "dft", "known_error": "In our tests on two compounds of divalent ytterbium, HSE06's gap without spin–orbit coupling was 0.3 and 0.85 eV narrower than the measured one."}, "notes": ["HSE06 with spin–orbit coupling isn't set up here for magnets.", "Spin–orbit coupling, which is left out, splits a partly filled f shell, and may change this gap markedly.", "Coordinates of k are in the reciprocal axes of the conventional cell.", "The remaining notes are on the crystal's structure and ground state.", "Nearly all the compounds of Ra from which the hull is built are copies of like elements' compounds, so a missing competing phase is likelier than usual.", "r²SCAN binds trivalent Yb too weakly, by about 0.6 eV for each Yb atom beyond its usual error, and divalent YbCl₂ by 0.4, in our tests against measurement. It also puts Yb's filled 4f levels too high, which narrows the gap of a compound of divalent Yb or closes it.", "r²SCAN+U can choose the wrong magnetic order, or give one to a crystal that really has none.", "With a U, an order of the d orbitals can distort a crystal far more than it really does."], "caution": "The crystal's structure or ground state is in some doubt; see the notes after the results.", "structure": {"cell": {"a": 5.994, "c": 14.544}, "sites": [["Ra", "6c", 0, 0, 0.2506], ["Yb", "3a", 0, 0, 0], ["Mo", "3b", 0, 0, 0.5], ["O", "18h", 0.1568, 0.8432, 0.5771]], "relaxed_in": "r²SCAN+U (U = 2.7 eV on Mo)", "starting_structure": "a guess, made by putting other elements into another crystal's structure, with its cell estimated from like compounds, by learned potentials and a fit to DFT's volumes"}, "values": {"band_gap_eV": 0.4, "gap_type": "direct", "valence_top_at": "zone-boundary point k = (0, 0.5, 1)", "conduction_bottom_at": "zone-boundary point k = (0, 0.5, 1)", "least_direct_gap_eV": 0.4, "band_gap_with_spin_orbit_eV": null}, "ground_state": {"method": "r²SCAN+U", "program": "dft", "energy_above_hull_meV_per_atom": 0, "band_gap_eV": 0.0, "band_gap_with_spin_orbit_eV": 0.0, "magnetic_order": "ferrimagnetic"}, "notes_on_the_results": {"notes": ["HSE06 loses the moments that r²SCAN+U has, so its result is for a state without any.", "The valence bands are as high at Γ, to within 0.01 eV.", "The remaining notes are on the crystal's structure and ground state.", "The crystal's structure is within 0.1 Å of space group Fm-3m.", "The crystal's relaxation began in space group Fm-3m with 10 atoms in the primitive cell, and didn't keep that symmetry.", "The crystal comes out as a metal with its U, which suits insulators: a U favours moments, and an order of charges or orbitals that would open a gap can be missed."]}, "run_times": {"this_property": ["HSE06 single point with band energies, 3 runs (10 atoms, 98 k-points, spin-polarised): from 5.4 min (bands at 6 k-points) to 9.3 min (bands at 7 k-points) on 32 vCPUs (Intel Xeon), summing to 21 min.", "PBEsol+U single point, 2 runs (10 atoms, 16 k-points, spin-polarised): 28 to 44 s each on 4 vCPUs (Intel Xeon).", "PBEsol+U search for the lowest filling of the orbitals (10 atoms, 16 k-points, spin-polarised, light settings): 32 s on 4 vCPUs (Intel Xeon).", "Together these used 11 vCPU-hours."]}}